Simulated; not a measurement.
{"formula": "Ba7Fe6S14", "space_group": "C2/c", "property": "altermagnetism and spin splitting", "method": {"name": "r²SCAN+rVV10", "program": "dft", "known_error": "Its classing of a given order agreed with a second analysis for all 137 antiferromagnets in our tests, so it is as sure as the calculated order and structure."}, "notes": ["The remaining notes are on the crystal's structure and ground state.", "Without a U, the gap in r²SCAN+rVV10 of a compound with moments on an open d shell can be several times too narrow.", "r²SCAN+rVV10 can choose the wrong magnetic order, or give one to a crystal that really has none."], "values": {"is_altermagnet": false, "largest_spin_moment_within_a_sphere_μB": 3.37, "best_other_order_less_best_altermagnet_meV_per_magnetic_atom": -52}, "structure": {"cell": {"a": 25.46, "b": 8.203, "c": 14.877, "beta": 118.49}, "sites": [["Ba", "4e", 0, 0.1757, 0.25], ["Ba", "8f", 0.0093, 0.2872, 0.5755], ["Ba", "8f", 0.1735, 0.0392, 0.233], ["Ba", "8f", 0.1823, 0.4706, 0.8735], ["Fe", "8f", 0.1361, 0.2346, 0.515], ["Fe", "8f", 0.1372, 0.0741, 0.9511], ["Fe", "8f", 0.14, 0.4521, 0.0877], ["S", "8f", 0.0702, 0.0299, 0.4998], ["S", "8f", 0.0758, 0.4455, 0.4247], ["S", "8f", 0.0853, 0.1583, 0.7892], ["S", "8f", 0.0874, 0.3577, 0.1649], ["S", "8f", 0.1933, 0.1394, 0.4468], ["S", "8f", 0.1942, 0.3233, 0.6796], ["S", "8f", 0.1987, 0.2611, 0.0678]], "relaxed_in": "r²SCAN+rVV10", "starting_structure": "a measured one from the Crystallography Open Database"}, "ground_state": {"method": "r²SCAN+rVV10", "program": "dft", "energy_above_hull_meV_per_atom": 0, "magnetic_order": "antiferromagnetic"}, "notes_on_the_results": {"notes": ["In the calculated order, spins are parallel out to 2.77 Å, and opposed in all of the Fe2–Fe3 pairs at 3.69 Å. An element's sites are numbered as they come in the structure. The real crystal's pattern can be another.", "It isn't an altermagnet, since a translation takes one spin's atoms to the other's, which makes the two spins' bands the same at every k-point. Of the orders that were searched, the best altermagnet lies 52 meV per Fe higher. That compares the best order of each sort on the structure and k-points of the search's rougher runs, and so leaves out what each gains by relaxing."]}}